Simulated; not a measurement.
{"formula": "Y4Ni2InGe4", "space_group": "C2/m", "property": "orbital make-up of the electronic states", "method": {"name": "r²SCAN, with Löwdin's projections of the states", "program": "our DFT code", "known_error": "In our tests on 61 crystals, our DFT code and VASP agreed within 0.05 eV on a centre and 1 point on a share nine times in ten, but another choice of orbitals often changes a share by 10 to 60% of itself, and typically moves a centre by 0.1 eV, or by 0.3 for an early metal's d and 0.7 for a metal's p."}, "notes": ["Our DFT code projects the states on free atoms' orbitals, made orthogonal by Löwdin's method, and our own script averages over energy, so counts and shares are approximate.", "A shell's centre is the mean energy of the middle 80% of its filled states, over all its element's atoms, and its marks are the means around their 10% and 90% points. Its count includes its share of the bonds, so a formally empty shell has one too.", "Energies are from the Fermi level, and states are counted down to −12 eV, or −17 for Y 4d, In 5s, In 5p, Ge 4s and Ge 4p. A shell may have gaps between its marks, so its centre is a mean and needn't be a level. Weight in a distant band can pull a mark far out, and the centre too.", "Densities of states are of both spins, and are converged to about 5%, except beside narrow peaks and in dips. Those at the Fermi level are averaged over about 0.1 eV, so beside a steep edge they take in its tail.", "The rest of the states lies in shells that aren't named, such as most elements' outer s, or in no orbital, as between the atoms. Most metals' empty p shells aren't projected on, so their neighbours' counts and shares take in part of that weight.", "The d shell of Y is wide enough to take in part of the neighbours' states, so its weight in the filled states and at the Fermi level can be too high.", "These states are calculated without spin–orbit coupling, which would split In 5p."], "values": {"filled_shells": {"Y 4d": {"electrons_per_atom": 2.1, "centre_eV": -2.47, "lower_mark_eV": -7.5, "upper_mark_eV": -0.4}, "Ni 3d": {"electrons_per_atom": 8.9, "centre_eV": -1.95, "lower_mark_eV": -3.1, "upper_mark_eV": -0.8}, "In 5s": {"electrons_per_atom": 1.1, "centre_eV": -6.01, "lower_mark_eV": -9.1, "upper_mark_eV": -2.7}, "In 5p": {"electrons_per_atom": 2.1, "centre_eV": -2.88, "lower_mark_eV": -8.1, "upper_mark_eV": -0.8}, "Ge 4s": {"electrons_per_atom": 1.3, "centre_eV": -8.96, "lower_mark_eV": -10.6, "upper_mark_eV": -5.3}, "Ge 4p": {"electrons_per_atom": 3.1, "centre_eV": -2.93, "lower_mark_eV": -5.5, "upper_mark_eV": -0.9}}, "states_at_the_fermi_level_per_eV_per_atom": 0.3, "mean_states_per_eV_per_atom_in_ranges_from_the_fermi_level": {"−1.5 to 0 eV": 0.7, "−0.3 to 0 eV": 0.43, "0 to 0.3 eV": 0.26, "0 to 1.5 eV": 0.43}, "shares_at_the_fermi_level_percent": {"Y 4d": 44, "Ni 3d": 24, "Ge 4p": 20, "In 5p": 5, "Ge 4s": 2, "the rest": 4}, "states_at_the_fermi_level_per_eV_per_atom_of_its_element": {"Y 4d": 0.37, "Ni 3d": 0.39, "In 5s": 0.013, "In 5p": 0.17, "Ge 4s": 0.013, "Ge 4p": 0.17}}, "structure": {"cell": {"a": 15.491, "b": 4.227, "c": 7.034, "beta": 108.67}, "sites": [["Y", "4i", 0.345, 0, 0.0618], ["Y", "4i", 0.4072, 0, 0.6087], ["Ni", "4i", 0.2153, 0, 0.6491], ["In", "2a", 0, 0, 0], ["Ge", "4i", 0.0646, 0, 0.662], ["Ge", "4i", 0.2063, 0, 0.2785]], "relaxed_in": "r²SCAN", "starting_structure": "a calculated one, made by putting other elements into a structure from the Materials Project or the Crystallography Open Database and relaxing it with the learned potential PET-OMat"}, "ground_state": {"method": "r²SCAN", "program": "our DFT code", "energy_above_hull_meV_per_atom": 0, "magnetic_order": "none"}, "notes_on_the_results": {"notes": ["Within 1.5 eV of the Fermi level the density of states, per eV and atom and averaged over about 0.1 eV, is highest (1.08) at −1.30 eV. Within 1.5 eV of the Fermi level it is lowest (0.25) at +0.30 eV."]}, "run_times": {"this_property": ["Our DFT code, r²SCAN single point with density of states (11 atoms, 486 k-points, 2,560-point k-mesh for the density of states): 1.7 min on 16 vCPUs (AMD EPYC)."]}}